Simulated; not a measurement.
{"formula": "YAuO3", "space_group": "P2_1/m", "property": "effective masses", "method": {"name": "r²SCAN without spin–orbit coupling or phonons, as the bare bands' conductivity masses, averaged over each edge's carriers at 300 K", "program": "The DFT code and BoltzTraP2 26.3.1", "known_error": "We have no test on the edges of a gap that may lie between d levels, whose masses depend strongly on the functional."}, "notes": ["A carrier's mass is the harmonic mean over directions.", "The distance to the next band is the least at one k-point, among the states within 0.1 eV of the edge.", "Spin–orbit coupling on its heavy atoms can change the masses markedly.", "Coordinates of k are in the reciprocal axes of the conventional cell.", "The remaining notes are on the crystal's structure and ground state.", "In our tests on compounds of Rh, Ir, Pd, Pt or Au with oxygen or a halogen, the gap in r²SCAN was typically 30 to 50% narrower than HSE06's, which may itself be too wide."], "caution": "Some of these results are doubtful; see the notes after them.", "values": {"electron_mass_mₑ": 1.2, "electron_masses_by_direction_mₑ": {"along b": 0.93, "at 17° from c": 1.0, "at 17° from the normal to the bc plane": 2.6}, "electron_density_of_states_mass_mₑ": 2.0, "effective_density_of_conduction_states_at_300_K_per_cm3": 7e+19, "conduction_bottom_at": "near k = (0.21, 0, −0.5)", "distance_to_the_next_conduction_band_eV": 1.37, "hole_mass_mₑ": 1.7, "hole_masses_by_direction_mₑ": {"at 3° from [101]": 1.1, "along b": 1.3, "at 28° from a": 7.2}, "hole_density_of_states_mass_mₑ": 2.2, "effective_density_of_valence_states_at_300_K_per_cm3": 7.9e+19, "valence_top_at": "zone-boundary point k = (0, 0, 0.5)", "distance_to_the_next_valence_band_eV": 0.44}, "structure": {"cell": {"a": 3.423, "b": 6.778, "c": 5.52, "beta": 91.15}, "sites": [["Y", "2e", 0.2651, 0.25, 0.506], ["Au", "2a", 0, 0, 0], ["O", "2e", 0.8178, 0.25, 0.1636], ["O", "4f", 0.2441, 0.556, 0.3236]], "relaxed_in": "r²SCAN", "starting_structure": "a calculated one from the Alexandria database"}, "ground_state": {"method": "r²SCAN", "program": "dft", "energy_above_hull_meV_per_atom": 6, "magnetic_order": "none"}, "notes_on_the_results": {"notes": ["The gap of these bands, 1.46 eV, is well under HSE06's with spin–orbit coupling, 2.77, so their edges may be other states than the real ones, or have other shapes.", "The remaining notes are on the crystal's structure and ground state.", "The crystal lies 6 meV per atom above another structure of this formula, one built by analogy with a form of LaAuO₃, in space group Pbcm."]}, "run_times": {"this_property": ["r²SCAN single point with band energies, 2 runs (10 atoms, 64 k-points): 8 s (bands at 1 k-point) and 16 s (bands at 126 k-points) on 4 vCPUs (AMD EPYC).", "r²SCAN single point with band energies, 4 runs (10 atoms, 64 k-points): from 7 s (bands at 291 k-points) to 10 s (bands at 260 k-points) on 16 vCPUs (AMD EPYC), summing to 33 s.", "BoltzTraP2, band interpolation and Boltzmann transport (10 atoms, 4 bands, 637 irreducible k-points): 10 s on 4 vCPUs (AMD EPYC).", "Together these used 11 vCPU-minutes."]}}